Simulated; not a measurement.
{"material": "amorphous In₈₆Zn₁₄ oxide", "nominal_atomic_percent": {"In": 35.39, "O": 58.85, "Zn": 5.76}, "how_its_cells_were_made": "The learned potential PET-MAD-S 1.6 cooled 6 melts of about 102 atoms (starting temperature 3200 to 3400 K) at 71 to 640 K/ps, with its pressure corrected to DFT's, to 45% of their starting temperature, and then to 300 K in a few ps. VASP, in r²SCAN+rVV10 without spin, then relaxed each glass's atoms and volume at 0 K. Springs kept the hot anions from pairing. So fast a quench leaves more disorder than a real glass has, and the composition may really crystallise or unmix.", "cell": "Number 2 of 6. One cell's values scatter about the glass's.", "atoms_in_the_cell": {"In": 36, "O": 60, "Zn": 6}, "structure": {"method": "A learned potential's quench, last relaxed in r²SCAN+rVV10 by our DFT code.", "cubic_cell_side_angstrom": 11.138, "positions_angstrom": {"In": [[6.64, 4.18, 3.42], [3.86, 1.14, 11.1], [9.78, 7.44, 0.78], [1.29, 10.85, 8.4], [1.06, 10.09, 0.64], [10.23, 8.18, 7.85], [7.97, 5.72, 9.11], [8.99, 10.29, 2.05], [3.59, 0.51, 6.49], [0.43, 2.44, 5.88], [0.75, 1.98, 2.29], [5.47, 7.1, 4.26], [1.18, 5.19, 1.47], [6.89, 1.93, 0.6], [6.17, 10.36, 4.54], [2.5, 8.0, 6.57], [9.31, 4.08, 0.49], [8.61, 4.86, 6.06], [4.61, 6.18, 9.33], [1.01, 2.44, 10.24], [3.41, 2.98, 8.45], [0.27, 10.28, 5.27], [4.47, 8.79, 1.39], [6.21, 0.84, 8.3], [8.98, 8.07, 4.31], [4.04, 9.37, 9.25], [9.24, 0.19, 10.08], [5.68, 3.99, 6.48], [8.7, 10.87, 6.82], [1.22, 8.04, 3.12], [3.61, 2.36, 3.67], [2.4, 5.19, 5.17], [1.86, 7.35, 10.23], [8.98, 1.83, 3.82], [0.2, 5.13, 8.1], [4.05, 4.2, 0.82]], "O": [[4.93, 2.31, 1.64], [1.16, 6.2, 6.54], [4.92, 3.72, 4.5], [6.01, 10.0, 8.93], [0.76, 7.58, 1.02], [0.01, 6.92, 9.3], [3.07, 0.82, 8.8], [7.76, 0.06, 3.52], [7.85, 3.25, 4.86], [6.58, 5.71, 5.57], [0.79, 9.21, 7.22], [4.55, 10.41, 0.09], [10.18, 9.69, 0.32], [8.87, 6.64, 7.4], [3.66, 9.72, 7.17], [8.31, 6.12, 11.13], [10.23, 5.52, 1.75], [3.09, 2.98, 10.52], [3.94, 7.76, 10.79], [9.61, 9.16, 5.96], [9.22, 9.8, 8.62], [1.89, 9.52, 9.95], [8.67, 2.36, 10.64], [5.56, 5.12, 10.89], [10.25, 3.76, 6.82], [7.43, 4.1, 7.76], [1.46, 0.64, 6.43], [10.05, 0.84, 5.51], [6.72, 0.0, 6.37], [10.08, 0.95, 2.24], [4.26, 4.74, 7.83], [3.13, 7.4, 8.47], [7.87, 3.25, 2.0], [10.86, 3.12, 3.89], [2.01, 9.12, 4.77], [5.8, 5.88, 2.57], [3.69, 6.77, 5.25], [2.59, 3.73, 2.32], [1.34, 3.38, 8.38], [8.58, 8.23, 2.3], [4.87, 9.03, 3.45], [9.33, 6.08, 4.56], [11.07, 0.89, 9.4], [5.65, 1.81, 10.06], [6.38, 6.98, 8.59], [7.72, 11.08, 0.43], [1.26, 5.99, 3.5], [10.72, 9.32, 3.46], [4.87, 2.08, 7.15], [2.37, 3.19, 5.45], [4.41, 0.46, 4.54], [6.97, 8.37, 5.16], [1.72, 0.93, 0.6], [9.75, 4.48, 9.46], [2.47, 5.49, 11.06], [2.49, 9.39, 2.03], [0.2, 3.37, 0.75], [8.3, 1.17, 8.31], [6.41, 8.36, 0.81], [2.01, 0.96, 3.55]], "Zn": [[3.09, 10.39, 3.66], [6.56, 9.76, 10.71], [6.54, 6.48, 0.83], [8.91, 2.94, 8.59], [10.55, 5.01, 3.65], [6.97, 7.39, 6.84]]}}, "density": {"method": "The volume that VASP's r²SCAN+rVV10 gave after the learned potential's quench.", "known_error": "It was 4% from the measured density (root mean square) in 45 oxide glasses and dense films.", "g_per_cm3": 6.59}, "thermal_conductivity": {"method": "Calculated by the harmonic theory of Allen and Feldman, in r²SCAN+rVV10 without spin, by our plane-wave PAW DFT code. That relaxed the cell's atoms again at its volume, to 0.003 eV/Å, and found its force constants by perturbation theory, at 500 eV and Γ. They were interpolated to 4×4×4 wavevectors. The long-ranged forces of the Born charges are left out in this cell, where the filled and empty levels at that k-point, which may be a defect's, lie within 0.5 eV, and the levels there are smeared by 0.05 eV. A mode's diffusivity sums its couplings to the others by the heat flux, and we gave that sum's delta function a Gaussian's standard deviation of 0.93 meV, which is four spacings of the lower half of the modes. The modes have Bose–Einstein statistics, and the structure is frozen at every temperature. Anharmonicity, the long free paths of sound waves, any electrons' heat and a film's interfaces are left out.", "known_error": "It usually reads low, and it failed its check on films. For about 55 bulk oxide glasses at room temperature, it gave a median 0.8 of the measured value, and 0.65 to 1.1 for eight in ten. About a quarter of those were measured as diffusivities, which we multiplied by our own heat capacities. For 19 oxide and nitride films the median was 0.8 too, but that range was 0.5 to 1.6, and it predicted the changes between one laboratory's films no better than assuming none. In–Zn and In–Ga–Zn oxides read 0.45 to 0.75, and no oxide of Hf or Zr could be checked. Other temperatures are nearly unchecked, and the cold values can be much lower still, as Si₃N₄'s was at 100 K.", "at_300_k_w_per_m_k": 0.733, "along_x_y_and_z_at_300_k_w_per_m_k": [0.728, 0.762, 0.71], "by_temperature_w_per_m_k": {"100 K": 0.433, "150 K": 0.556, "200 K": 0.639, "250 K": 0.695, "300 K": 0.733, "400 K": 0.778, "500 K": 0.802, "600 K": 0.816}}, "notes_on_the_results": {"remarks": ["3 of the 6 melts showed Bragg peaks at first, and ended amorphous only when cooled again, faster."]}, "run_times": ["r²SCAN+rVV10 relaxation, perturbation theory and Allen–Feldman sums in our DFT code (102 atoms): 473 s on 16 vCPUs (AMD EPYC)."]}